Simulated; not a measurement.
{"series": "Guests making the same hops into vacancies of amorphous Co₅₀Ta₅₀: hop 4, between sites of Ta", "what_changes": "the guest", "about": "These values are gathered from the members' own records, and the series may have further members that aren't given here. A pair of members is compared in the methods that have both. The methods disagree on it if two put it in opposite orders, each by more than any stated margin, and it's otherwise too close to tell if one is within that margin. Signs are counted likewise. A percentage is null where the mean size is within the margin. Agreement between methods doesn't show that they're right.", "quantities": [{"quantity": "the energy of putting the guest on that site, against both elements, in eV", "methods_and_checks": ["Plane-wave PAW DFT, on paths that a learned potential proposed, in cells of 100 to 120 atoms that learned potentials quenched. The other methods are single points on them, and PBEsol's and RPBE's are scaled to their own volumes. This missed its check. In 14 cases in glasses of metals alone, changes between guests in the main method's mean activation over the host's own atom were set against those in measured activation energies of diffusion (Hahn et al., 1987; Dörner and Mehrer, 1991; Sharma et al., 1994; Faupel et al., 2003). They were off by a mean of 0.28 eV, or 99% of their measured size, and 3 of the 6 over 0.3 eV had the right sign. No barrier, binding, substitution energy or vacancy's energy was checked by itself. Sites differ, and one guest's barriers in one host scatter by a median 60% of their mean."], "members": [{"member": "Li"}, {"member": "Be"}, {"member": "B"}, {"member": "Na"}, {"member": "Mg"}, {"member": "Al"}, {"member": "Si"}, {"member": "P"}, {"member": "K"}, {"member": "Ti"}, {"member": "V"}, {"member": "Cr"}, {"member": "Mn"}, {"member": "Fe"}, {"member": "Co"}, {"member": "Ni"}, {"member": "Cu"}, {"member": "Zn"}, {"member": "Ga"}, {"member": "Ge"}, {"member": "Y"}, {"member": "Zr"}, {"member": "Nb"}, {"member": "Mo"}, {"member": "Ru"}, {"member": "Rh"}, {"member": "Pd"}, {"member": "Ag"}, {"member": "In"}, {"member": "Sn"}, {"member": "Sb"}, {"member": "La"}, {"member": "Hf"}, {"member": "W"}, {"member": "Re"}, {"member": "Ir"}, {"member": "Pt"}, {"member": "Au"}, {"member": "Bi"}]}, {"quantity": "the guest's binding to the vacancy, positive where they attract, in eV", "methods_and_checks": ["Plane-wave PAW DFT, on paths that a learned potential proposed, in cells of 100 to 120 atoms that learned potentials quenched. The other methods are single points on them, and PBEsol's and RPBE's are scaled to their own volumes. This missed its check. In 14 cases in glasses of metals alone, changes between guests in the main method's mean activation over the host's own atom were set against those in measured activation energies of diffusion (Hahn et al., 1987; Dörner and Mehrer, 1991; Sharma et al., 1994; Faupel et al., 2003). They were off by a mean of 0.28 eV, or 99% of their measured size, and 3 of the 6 over 0.3 eV had the right sign. No barrier, binding, substitution energy or vacancy's energy was checked by itself. Sites differ, and one guest's barriers in one host scatter by a median 60% of their mean."], "members": [{"member": "Li"}, {"member": "Be"}, {"member": "B"}, {"member": "Na"}, {"member": "Mg"}, {"member": "Al"}, {"member": "Si"}, {"member": "P"}, {"member": "K"}, {"member": "Ti"}, {"member": "V"}, {"member": "Cr"}, {"member": "Mn"}, {"member": "Fe"}, {"member": "Co"}, {"member": "Ni"}, {"member": "Cu"}, {"member": "Zn"}, {"member": "Ga"}, {"member": "Ge"}, {"member": "Y"}, {"member": "Zr"}, {"member": "Nb"}, {"member": "Mo"}, {"member": "Ru"}, {"member": "Rh"}, {"member": "Pd"}, {"member": "Ag"}, {"member": "In"}, {"member": "Sn"}, {"member": "Sb"}, {"member": "La"}, {"member": "Hf"}, {"member": "W"}, {"member": "Re"}, {"member": "Ir"}, {"member": "Pt"}, {"member": "Au"}, {"member": "Bi"}]}, {"quantity": "the hop's barrier, in eV", "methods_and_checks": ["Plane-wave PAW DFT, on paths that a learned potential proposed, in cells of 100 to 120 atoms that learned potentials quenched. The other methods are single points on them, and PBEsol's and RPBE's are scaled to their own volumes. This missed its check. In 14 cases in glasses of metals alone, changes between guests in the main method's mean activation over the host's own atom were set against those in measured activation energies of diffusion (Hahn et al., 1987; Dörner and Mehrer, 1991; Sharma et al., 1994; Faupel et al., 2003). They were off by a mean of 0.28 eV, or 99% of their measured size, and 3 of the 6 over 0.3 eV had the right sign. No barrier, binding, substitution energy or vacancy's energy was checked by itself. Sites differ, and one guest's barriers in one host scatter by a median 60% of their mean."], "members": [{"member": "Li"}, {"member": "Be"}, {"member": "B"}, {"member": "Na"}, {"member": "Mg"}, {"member": "Al"}, {"member": "Si"}, {"member": "P"}, {"member": "K"}, {"member": "Ti"}, {"member": "V"}, {"member": "Cr"}, {"member": "Mn"}, {"member": "Fe"}, {"member": "Co"}, {"member": "Ni"}, {"member": "Cu"}, {"member": "Zn"}, {"member": "Ga"}, {"member": "Ge"}, {"member": "Y"}, {"member": "Zr"}, {"member": "Nb"}, {"member": "Mo"}, {"member": "Ru"}, {"member": "Rh"}, {"member": "Pd"}, {"member": "Ag"}, {"member": "In"}, {"member": "Sn"}, {"member": "Sb"}, {"member": "La"}, {"member": "Hf"}, {"member": "Ta"}, {"member": "W"}, {"member": "Re"}, {"member": "Ir"}, {"member": "Pt"}, {"member": "Au"}, {"member": "Bi"}]}, {"quantity": "the energy of forming the vacancy beside the guest and making the hop, over that for the host's own atom, in eV", "methods_and_checks": ["Plane-wave PAW DFT, on paths that a learned potential proposed, in cells of 100 to 120 atoms that learned potentials quenched. The other methods are single points on them, and PBEsol's and RPBE's are scaled to their own volumes. This missed its check. In 14 cases in glasses of metals alone, changes between guests in the main method's mean activation over the host's own atom were set against those in measured activation energies of diffusion (Hahn et al., 1987; Dörner and Mehrer, 1991; Sharma et al., 1994; Faupel et al., 2003). They were off by a mean of 0.28 eV, or 99% of their measured size, and 3 of the 6 over 0.3 eV had the right sign. No barrier, binding, substitution energy or vacancy's energy was checked by itself. Sites differ, and one guest's barriers in one host scatter by a median 60% of their mean."], "members": [{"member": "Li"}, {"member": "Be"}, {"member": "B"}, {"member": "Na"}, {"member": "Mg"}, {"member": "Al"}, {"member": "Si"}, {"member": "P"}, {"member": "K"}, {"member": "Ti"}, {"member": "V"}, {"member": "Cr"}, {"member": "Mn"}, {"member": "Fe"}, {"member": "Co"}, {"member": "Ni"}, {"member": "Cu"}, {"member": "Zn"}, {"member": "Ga"}, {"member": "Ge"}, {"member": "Y"}, {"member": "Zr"}, {"member": "Nb"}, {"member": "Mo"}, {"member": "Ru"}, {"member": "Rh"}, {"member": "Pd"}, {"member": "Ag"}, {"member": "In"}, {"member": "Sn"}, {"member": "Sb"}, {"member": "La"}, {"member": "Hf"}, {"member": "W"}, {"member": "Re"}, {"member": "Ir"}, {"member": "Pt"}, {"member": "Au"}, {"member": "Bi"}]}]}